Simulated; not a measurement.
{"formula": "Rb3CuO2", "space_group": "P2_1/c", "property": "band gap", "method": {"name": "HSE06, without phonons or spin–orbit coupling, but for the values that name the coupling", "program": "dft", "known_error": "In our tests on 80 compounds of Cu or Ag, HSE06 missed the measured gap by 0.35 eV on average, and was usually too narrow."}, "notes": ["Coordinates of k are in the reciprocal axes of the conventional cell."], "structure": {"cell": {"a": 6.723, "b": 9.668, "c": 9.404, "beta": 111.98}, "sites": [["Rb", "4e", 0.2368, 0.0228, 0.3749], ["Rb", "4e", 0.2542, 0.0338, 0.9954], ["Rb", "4e", 0.2579, 0.7084, 0.1872], ["Cu", "4e", 0.2093, 0.1796, 0.673], ["O", "4e", 0.0079, 0.699, 0.3786], ["O", "4e", 0.4311, 0.0619, 0.7224]], "relaxed_in": "r²SCAN", "starting_structure": "a measured one from the Crystallography Open Database"}, "values": {"band_gap_eV": 3.06, "gap_type": "direct", "valence_top_at": "Γ", "conduction_bottom_at": "Γ", "least_direct_gap_eV": 3.06, "band_gap_with_spin_orbit_eV": 3.05}, "ground_state": {"method": "r²SCAN", "program": "dft", "energy_above_hull_meV_per_atom": 0, "band_gap_eV": 1.88, "magnetic_order": "none"}, "notes_on_the_results": {"notes": ["The valence bands are as high at a point near k = (0.06, 0, 0.28), to within 0.01 eV.", "The gap with spin–orbit coupling is HSE06's, less the 0.01 eV that the coupling takes from the gap in r²SCAN on this structure."]}, "run_times": {"this_property": ["HSE06 single point with band energies (24 atoms, 20 k-points, bands at 7 k-points): 42 s on 32 vCPUs (AMD EPYC).", "r²SCAN+SOC single point with band energies (24 atoms, 20 k-points, with a search for the band edges over many further k-points): 43 s on 16 vCPUs (AMD EPYC).", "Together these used 34 vCPU-minutes.", "Of these, the runs added for a study of the band edges with spin–orbit coupling (methods run: r²SCAN+SOC) used 11 vCPU-minutes.", "A calculation may also rest on runs that weren't added for it."]}}